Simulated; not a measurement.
{"formula": "LiNbO3", "space_group": "R3c", "property": "the elastic constants, and the bulk, shear and Young's moduli", "method": {"name": "small strains, starting from the crystal as relaxed in AM05", "program": "VASP 6.6.1", "run_in": "AM05", "as_run": ["VASP strained the relaxed crystal, in AM05."], "in_general": "The cell is strained slightly along each independent direction, its atoms are relaxed, and the elastic constants are read from the stresses, in the ground state's own method and magnetic order. The moduli are Hill's means for a dense polycrystal at 0 K. They say how a perfect crystal gives at first, and nothing of when it yields or breaks. Our DFT code, VASP or ABINIT gives the forces and stresses, and our own scripts fit the constants to them. Outside our DFT code they also relax the atoms, and they correct VASP's stress for its cutoff."}, "notes": ["VASP strained the relaxed crystal, in AM05."], "values": {"bulk_modulus_in_GPa": 106, "shear_modulus_in_GPa": 61, "Young's_modulus_in_GPa": 153}, "structure": {"cell": {"a": 5.152, "c": 13.869}, "sites": [["Li", "6a", 0, 0, 0], ["Nb", "6a", 0, 0, 0.218], ["O", "18b", 0.0485, 0.3431, 0.2816]], "relaxed_in": "AM05", "starting_structure": "a measured one from the Crystallography Open Database"}, "notes_on_the_results": {"notes": ["Elastic constants in GPa (atoms relaxed under strains of about 1%, x along a and y in the plane of a and b): C₁₁ = 188, C₁₂ = 54.6, C₁₃ = 62.2, C₃₃ = 225, C₄₄ = 52.6, C₁₄ = 11.7.", "A polycrystal, by Hill's mean: bulk modulus 106 GPa, shear modulus 60.9 GPa, Young's modulus 153 GPa, Poisson's ratio 0.26."]}, "run_times": {"this_calculation": ["The learned potential PET-OMat, finite-difference Hessian to precondition DFT's relaxation, 5 runs (10 atoms): 9 to 10 s each on 4 vCPUs (Intel Xeon), summing to 47 s.", "VASP, AM05 relaxation in a fixed cell for the elastic constants, 5 runs (10 atoms, 6×6×6 k-mesh): from 2.6 min to 6.2 min (both of those: 5 steps) on 16 vCPUs, summing to 18 min.", "Together these used 4.8 vCPU-hours."]}}